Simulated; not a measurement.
{"formula": "Cu2InAlSe2S2", "space_group": "C2", "property": "Seebeck coefficient against doping and temperature", "of": {"carriers": "electrons"}, "method": {"name": "Boltzmann equation at a constant relaxation time, on HSE06's bands with spin–orbit coupling, as our own script fitted them to its levels and r²SCAN's", "program": "The DFT code and BoltzTraP2 26.3.1", "known_error": "In our tests on 16 doped crystals with gaps under 1 eV in r²SCAN, it missed 66 measured coefficients by 20 μV/K in the median, and nine in ten by under 70."}, "notes": ["BoltzTraP2 interpolated the bands from 512 k-points that symmetry leaves distinct, and misses further points near the edges by about 2 meV.", "Each mass is that of one parabolic band with as many electrons and the same conductivity or Seebeck coefficient.", "The values without an axis are for grains of all orientations side by side. In so low a symmetry the axes are the conductivity's principal ones, which are found anew at each doping and temperature.", "While one sign of carrier conducts, the coefficient depends on how the relaxation time changes with energy, and not on its length. The second set of values has scattering in proportion to the density of states, which in doped crystals missed measurements by more, nearly always falling short, and sometimes had the wrong sign.", "The highest power factor is sought among the dopings of 10¹⁷ to 10²¹ per cm³ that give the coefficient the carriers' own sign, and leave the Fermi level within 0.5 eV of the gap.", "Doping only moves the Fermi level in the static crystal's bands, which is crude at 10²¹ per cm³. Phonon drag and polarons are left out, and whether the crystal can be so doped or so heated isn't calculated.", "The remaining notes are on the crystal's structure and ground state.", "r²SCAN puts Cu's and Ag's filled d levels too high, so such a compound's gap is typically 0.6 to 1.1 eV too narrow, and can close."], "caution": "Some of these results are doubtful; see the notes after them.", "values": {"net_doping_per_cm3": [1e+18, 1e+19, 1e+20, 1e+21], "seebeck_coefficient_microvolt_per_K": {"300 K": [-273, -107, -29, null], "600 K": [-365, -181, -58, null], "900 K": [-423, -232, -88, null]}, "seebeck_coefficient_with_scattering_by_density_of_states_microvolt_per_K": {"300 K": [-222, -68, -8, null], "600 K": [-308, -128, -18, null], "900 K": [-360, -171, -31, null]}, "seebeck_coefficient_by_axis_microvolt_per_K": {"best conducting": {"300 K": [-274, -108, -29, null], "600 K": [-366, -181, -59, null], "900 K": [-423, -233, -89, null]}, "second": {"300 K": [-273, -108, -29, null], "600 K": [-365, -181, -59, null], "900 K": [-423, -233, -90, null]}, "third": {"300 K": [-272, -107, -29, null], "600 K": [-365, -180, -57, null], "900 K": [-422, -231, -85, null]}}, "conductivity_over_relaxation_time_1e18_per_ohm_m_s": {"300 K": [0.15, 1.4, 10, null], "600 K": [0.14, 1.3, 10, null], "900 K": [0.13, 1.2, 9.6, null]}, "conductivity_over_relaxation_time_by_axis_1e18_per_ohm_m_s": {"best conducting": {"300 K": [0.16, 1.5, 11, null], "600 K": [0.15, 1.4, 11, null], "900 K": [0.14, 1.3, 10, null]}, "second": {"300 K": [0.15, 1.4, 10, null], "600 K": [0.14, 1.3, 10, null], "900 K": [0.13, 1.2, 9.8, null]}, "third": {"300 K": [0.14, 1.3, 9.3, null], "600 K": [0.13, 1.2, 9.0, null], "900 K": [0.11, 1.1, 8.6, null]}}, "undoped_seebeck_coefficient_microvolt_per_K": {"900 K": -656}, "undoped_seebeck_coefficient_with_scattering_by_density_of_states_microvolt_per_K": {"900 K": -933}, "undoped_seebeck_coefficient_by_axis_microvolt_per_K": {"best conducting": {"900 K": -671}, "second": {"900 K": -675}, "third": {"900 K": -617}}, "undoped_conductivity_over_relaxation_time_1e18_per_ohm_m_s": {"900 K": 0.00017}, "undoped_conductivity_over_relaxation_time_by_axis_1e18_per_ohm_m_s": {"best conducting": {"900 K": 0.00018}, "second": {"900 K": 0.00017}, "third": {"900 K": 0.00016}}, "undoped_carriers_of_each_sign_per_cm3": {"900 K": 1200000000000000.0}, "fermi_level_above_the_conduction_band_bottom_eV": {"300 K": [-0.01, 0.08, 0.36, null], "600 K": [-0.09, 0.06, 0.34, null], "900 K": [-0.19, 0.01, 0.32, null]}, "conductivity_mass_in_electron_masses": {"300 K": [0.19, 0.2, 0.27, null], "600 K": [0.21, 0.21, 0.28, null], "900 K": [0.22, 0.23, 0.29, null]}, "seebeck_mass_in_electron_masses": {"300 K": [0.18, 0.18, 0.21, null], "600 K": [0.18, 0.19, 0.21, null], "900 K": [0.19, 0.2, 0.22, null]}, "highest_power_factor_over_relaxation_time_1e10_W_per_m_K2_s": {"300 K": 1.7, "600 K": 4.5, "900 K": 8.1}, "doping_at_that_power_factor_per_cm3": {"300 K": 6e+18, "600 K": 2e+19, "900 K": 4e+19}, "seebeck_coefficient_at_that_power_factor_microvolt_per_K": {"300 K": -135, "600 K": -134, "900 K": -138}, "gap_of_these_bands_eV": 1.71}, "structure": {"cell": {"a": 7.822, "b": 11.091, "c": 5.544, "beta": 134.79}, "sites": [["Cu", "2a", 0, 0, 0], ["Cu", "2b", 0, 0.7211, 0.5], ["In", "2a", 0, 0.4868, 0], ["Al", "2b", 0, 0.2294, 0.5], ["Se", "4c", 0.2315, 0.8518, 0.9993], ["S", "4c", 0.2331, 0.1162, 0.4779]], "relaxed_in": "r²SCAN", "starting_structure": "a calculated one from the Open Quantum Materials Database"}, "ground_state": {"method": "r²SCAN", "program": "dft", "energy_above_hull_meV_per_atom": 45, "magnetic_order": "none"}, "notes_on_the_results": {"notes": ["The bands are r²SCAN's, corrected by a fit to HSE06's own levels at 56 k-points. Near the edges the fit misses a point that is left out of it by about 11 meV, on average.", "The bands have a gap of 1.71 eV, against a gap of 0.92 eV in r²SCAN with spin–orbit coupling.", "Within 0.3 eV of their bottom, the conduction bands have minima at Γ (one valley). Near the valence band's top the fit misses one of HSE06's own levels by 28 meV.", "The undoped values hang on the gap, and the coefficient above all on the assumption that electrons and holes have the same relaxation time. At 900 K they hold only for a perfect crystal, since a real one's defects can outnumber so few carriers. At 900 K the coefficient can be tens of μV/K off, since the sums count no state over 18 kT from the Fermi level. At 300 and 600 K the gap is too wide for the sums to give them.", "A null Seebeck coefficient at one doping is where the Fermi level would lie over 0.5 eV beyond the gap, which wasn't calculated."]}, "run_times": {"this_property": ["r²SCAN+SOC single point with band energies, 9 runs (8 atoms, 128 k-points): from 32 s (bands at 5 k-points) to 3.7 min (bands at 96 k-points) on 16 vCPUs (Intel Xeon), summing to 13 min.", "Gaussian-process model of a hybrid's correction to the bands, 4 runs: 4 to 6 s each on 4 vCPUs, summing to 19 s.", "HSE06+SOC single point with band energies, 3 runs (8 atoms, 3×3×3 k-mesh, light settings): from 4.5 min to 7.9 min (both of those: bands at 14 k-points) on 16 vCPUs, summing to 18 min.", "BoltzTraP2, band interpolation and Boltzmann transport (8 atoms, 10 bands, 512 irreducible k-points): 32 s on 4 vCPUs (Intel Xeon).", "BoltzTraP2, band interpolation and search for valleys (8 atoms, 10 bands, 512 irreducible k-points): 32 s on 4 vCPUs (Intel Xeon).", "Together these used 8.4 vCPU-hours."]}}